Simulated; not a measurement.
{"formula": "Y2Hf2O5S2", "space_group": "I4/mmm", "property": "Seebeck coefficient against doping and temperature", "of": {"carriers": "holes"}, "method": {"name": "Boltzmann equation at a constant relaxation time, on HSE06's bands with spin–orbit coupling, as our own script fitted them to its levels and r²SCAN's", "program": "The DFT code and BoltzTraP2 26.3.1", "known_error": "In our only tests with gaps over 1 eV in r²SCAN, on three oxides and TiCoSb, whose gaps reach 2.2 eV, it fell short of all 14 measured coefficients, typically by a third. Our checks add no k-points between the lines that a note describes, so a value can occasionally be off by several times what they show, above all where many bands cross near an edge, as in a supercell."}, "notes": ["Each mass is that of one parabolic band with as many holes and the same conductivity or Seebeck coefficient.", "While one sign of carrier conducts, the coefficient depends on how the relaxation time changes with energy, and not on its length. The second set of values has scattering in proportion to the density of states, which in doped crystals missed measurements by more, nearly always falling short, and sometimes had the wrong sign.", "Doping only moves the Fermi level in the static crystal's bands, which is crude at 10²¹ per cm³. Phonon drag and polarons are left out, and whether the crystal can be so doped or so heated isn't calculated.", "The remaining notes are on the crystal's structure and ground state.", "The gap in r²SCAN is typically 20 to 30% too narrow, by our tests."], "caution": "Some of these results are doubtful; see the notes after them.", "structure": {"cell": {"a": 3.91, "c": 23.669}, "sites": [["Y", "4e", 0, 0, 0.328], ["Hf", "4e", 0, 0, 0.0821], ["O", "2a", 0, 0, 0], ["O", "8g", 0, 0.5, 0.1071], ["S", "4e", 0, 0, 0.2073]], "relaxed_in": "r²SCAN", "starting_structure": "a calculated one from the Alexandria database"}, "values": {"net_doping_per_cm3": [1e+18, 1e+19, 1e+20, 1e+21], "seebeck_coefficient_microvolt_per_K": {"300 K": [507, 310, 137, 26], "600 K": [605, 408, 219, 57], "900 K": [657, 459, 265, 94]}, "seebeck_coefficient_with_scattering_by_density_of_states_microvolt_per_K": {"300 K": [472, 274, 90, 9], "600 K": [556, 358, 171, 19], "900 K": [606, 408, 215, 39]}, "seebeck_coefficient_by_axis_microvolt_per_K": {"a": {"300 K": [507, 310, 137, 26], "600 K": [605, 408, 218, 55], "900 K": [656, 458, 264, 92]}, "c": {"300 K": [null, null, null, null], "600 K": [null, null, null, null], "900 K": [null, null, null, null]}}, "conductivity_over_relaxation_time_1e18_per_ohm_m_s": {"300 K": [0.035, 0.34, 3.1, 27], "600 K": [0.03, 0.3, 2.9, 24], "900 K": [0.028, 0.28, 2.7, 22]}, "conductivity_over_relaxation_time_by_axis_1e18_per_ohm_m_s": {"a": {"300 K": [0.052, 0.51, 4.6, 40], "600 K": [0.046, 0.46, 4.4, 36], "900 K": [0.041, 0.41, 4.0, 32]}, "c": {"300 K": [null, null, null, null], "600 K": [null, null, null, null], "900 K": [null, null, null, null]}}, "fermi_level_below_the_valence_band_top_eV": {"300 K": [-0.1, -0.04, 0.05, 0.27], "600 K": [-0.24, -0.12, 0.01, 0.25], "900 K": [-0.42, -0.24, -0.05, 0.23]}, "conductivity_mass_in_electron_masses": {"300 K": [0.81, 0.82, 0.91, 1.1], "600 K": [0.92, 0.93, 0.96, 1.2], "900 K": [1.0, 1.0, 1.0, 1.3]}, "seebeck_mass_in_electron_masses": {"300 K": [1.1, 1.1, 1.2, 0.88], "600 K": [1.2, 1.2, 1.2, 0.96], "900 K": [1.2, 1.2, 1.2, 1.1]}, "highest_power_factor_over_relaxation_time_1e10_W_per_m_K2_s": {"300 K": 6.6, "600 K": 16, "900 K": 24}, "doping_at_that_power_factor_per_cm3": {"300 K": 3e+20, "600 K": 3e+20, "900 K": 4e+20}, "seebeck_coefficient_at_that_power_factor_microvolt_per_K": {"300 K": 91, "600 K": 148, "900 K": 164}, "with_a_coefficient_of_at_least_100_microvolt_per_K": {"highest_power_factor_over_relaxation_time_1e10_W_per_m_K2_s": {"300 K": 6.5}, "doping_at_that_power_factor_per_cm3": {"300 K": 2e+20}, "seebeck_coefficient_at_that_power_factor_microvolt_per_K": {"300 K": 101}}, "gap_of_these_bands_eV": 3.49}, "ground_state": {"method": "r²SCAN", "program": "dft", "energy_above_hull_meV_per_atom": 26, "magnetic_order": "none"}, "notes_on_the_results": {"notes": ["The bands are r²SCAN's, corrected by a fit to HSE06's own levels at 36 k-points. Near the edges the fit misses a point that is left out of it by about 1 meV, on average.", "The bands have a gap of 3.49 eV, against a gap of 2.94 eV in r²SCAN with spin–orbit coupling.", "Within 0.3 eV of their top, the valence bands have maxima at Γ (one valley) and at Γ (one valley, 0.09 eV lower).", "The sums count the calculated bands' states within 1.2 eV of the band edges, with BoltzTraP2's limit on the Fermi function's argument (fd._FD_XMAX) set to 60. For the second set, our script finds the mean squared velocity at each energy in bins of 0.005 meV, on up to eight randomly shifted k-meshes.", "BoltzTraP2 interpolated the bands from 230 k-points that symmetry leaves distinct, and misses further points near the edges by about 1 meV. The crystal's lattice planes lie up to 11.8 Å apart, so each k-point near a band edge was put on a line of 16 across the zone, at right angles to those planes. As a check, the sums were repeated with lines of half as many, and with a Fourier series that is smoother from one line to the next, each time with other random shifts. That changes the given tables of Seebeck coefficients and conductivities by 5% or less, with a coefficient's size taken as at least 86 μV/K and at most 500. Any that it changes by over 5%, or doesn't give, is null, as is an axis's coefficient wherever its conductivity is. So is any mass or power factor that rests on one, or itself changes by over 10%, or whose best doping isn't settled. The values along an axis are null wherever it conducts under 2% as well as the best, since the fit's errors of a few meV can exceed the bands' own dispersion along it.", "The values without an axis are for grains of all orientations side by side. It can conduct under 5% as well along c as it does at best, so the coefficient there is of little use.", "The highest power factor is sought among the dopings of 10¹⁷ to 10²¹ per cm³ that give the coefficient the carriers' own sign, and leave the Fermi level within 0.5 eV of the gap. At 300 K its coefficient is under 100 μV/K in size, so the carriers' own conduction of heat would leave a poor thermoelectric."]}, "run_times": {"this_property": ["r²SCAN+SOC single point with band energies, 3 runs (11 atoms, 49 k-points): from 9 s (bands at 30 k-points) to 16 s (bands at 40 k-points) on 16 vCPUs, summing to 35 s.", "r²SCAN+SOC single point with band energies (11 atoms, 49 k-points, bands at 6 k-points): 13 s on 4 vCPUs (AMD EPYC).", "Gaussian-process model of a hybrid's correction to the bands, 3 runs: 1 to 2 s each on 4 vCPUs (Intel Xeon), summing to 4 s.", "HSE06+SOC single point with band energies, 2 runs (11 atoms, 25 k-points, light settings): 41 s (bands at 12 k-points) and 61 s (bands at 18 k-points) on 16 vCPUs (AMD EPYC).", "r²SCAN+SOC single point with band energies, 2 runs (11 atoms, 49 k-points, bands at 75 k-points): 36 s each on 16 vCPUs (Intel Xeon).", "BoltzTraP2, band interpolation and Boltzmann transport, 3 runs (11 atoms, 8 bands): from 12 s (130 irreducible k-points) to 14 s (230 irreducible k-points) on 4 vCPUs (AMD EPYC), summing to 40 s.", "BoltzTraP2, band interpolation and search for valleys (11 atoms, 8 bands, 86 irreducible k-points): 3 s on 4 vCPUs (AMD EPYC).", "Together these used 60 vCPU-minutes."]}}